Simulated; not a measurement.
{"formula": "AgGaS2", "space_group": "Pna2_1", "property": "point defect", "of": {"defect": "Ga on S's site", "site": ["S", "4a", 0.1001, 0.1404, 0.6097]}, "method": {"name": "r²SCAN supercell at one k-point, searched from several starting structures in PBEsol, corrected for its size, and set against HSE06's band edges", "program": "VASP 6.6.1, with our DFT code for the band edges and the permittivity, and pydefect 0.10.1 for the correction"}, "notes": ["The remaining notes are on the crystal's structure and ground state.", "r²SCAN puts Cu's and Ag's filled d levels too high, so such a compound's gap is typically 0.6 to 1.1 eV too narrow, and can close."], "caution": "Some of these results are doubtful; see the notes after them.", "values": {"host_band_gap_eV": 2.38, "stable_charges": [3, 1, 0, -1], "further_charges_may_be_stable": true, "transition_levels": [{"charges": "+3/+1", "above_valence_band_eV": 0.56, "below_conduction_band_eV": 1.83}, {"charges": "+1/0", "above_valence_band_eV": 1.31, "below_conduction_band_eV": 1.07}, {"charges": "0/-1", "above_valence_band_eV": 1.94, "below_conduction_band_eV": 0.44}], "formation_energy_with_fermi_level_at_valence_band_top_eV": {"+3": 0.37, "+2": 1.11, "+1": 1.48, "0": 2.79, "-1": 4.73, "-2": 7.51}, "formation_energy_with_fermi_level_in_mid_gap_eV": 2.67, "growth_for_these_energies": {"favours_the_defect": "most", "chemical_potentials_from_elements_at_0_K_eV": {"Ga": -0.58, "S": -0.97}, "in_equilibrium_with": ["elemental Ag", "solid GaS from the Materials Project"]}, "opposite_growth": {"chemical_potentials_from_elements_at_0_K_eV": {"Ga": -2.28, "S": 0.0}, "in_equilibrium_with": ["elemental S", "solid AgS₂ (structure by analogy)"], "adds_to_formation_energy_eV": 2.67}, "unpaired_electrons": {"+3": 0, "+1": 0, "0": 1, "-1": 0}, "capture_of_a_carrier": {"charge_before": 0, "captures": "hole", "zero_phonon_line_eV": 1.31, "relaxation_energy_eV": 0.3, "mean_phonon_energy_meV": 23, "huang_rhys_factor": null, "classical_barrier_to_nonradiative_capture_eV": null, "emission_peak_if_radiative_eV": 1.01, "emission_width_at_300_K_eV": 0.3}}, "structure": {"cell": {"a": 6.631, "b": 8.043, "c": 6.478}, "sites": [["Ag", "4a", 0.0856, 0.1263, 0], ["Ga", "4a", 0.0689, 0.6261, 0.008], ["S", "4a", 0.0589, 0.6083, 0.6545], ["S", "4a", 0.1001, 0.1404, 0.6097]], "relaxed_in": "r²SCAN", "starting_structure": "a guess, made by putting other elements into another crystal's structure, and relaxing or resizing it with learned potentials"}, "ground_state": {"method": "r²SCAN", "program": "our DFT code", "energy_above_hull_meV_per_atom": 0, "magnetic_order": "none"}, "notes_on_the_results": {"notes": ["Charges from +3 to −3 were calculated, in a supercell of 64 atoms whose images lie 12.3 Å apart. There, at one mean-value k-point, away from Γ, VASP relaxed a range of defect structures with PBEsol, and then, with r²SCAN, the best at each charge that the defect held. A relaxation stops, often at its first step in the second functional, once it is predicted to gain under 4 meV more in the first or 8 meV in the second, and that gain is counted. One that runs out of steps may have up to 50 meV left. The size correction (after Kumagai and Oba) uses a static permittivity of 8.7 to 9.1 by axis. Of two sites it is on the one that is lowest at a charge of −3, by 0.35 eV in PBEsol. Its other charges were started only there, and on another site its levels may differ.", "Aligned by the mean electrostatic potential, HSE06's valence-band top lies 0.48 eV below r²SCAN's, and its conduction-band bottom 0.22 eV above r²SCAN's, whose gap is 1.68 eV with the supercell's settings. Unless it is said below, a deep level stays put while those edges move, so its depth changes by that edge's shift.", "The level (+3/+1) takes more than one electron at once (negative U), and there the charge +2 lies 0.19 eV higher.", "At a charge of −1, it has 2 Ga at 2.42 Å and 2 Ag at 2.50 to 2.68 Å, where S had 2 Ga at 2.29 Å and 2 Ag at 2.53 to 2.57 Å, and lies 0.4 Å off the site. At a charge of 0, with one unpaired electron and 46% of the atoms' spin on one Ga and one Ag, it has 2 Ga at 2.43 Å and 2 Ag at 2.59 to 2.81 Å, where S had 2 Ga at 2.29 Å and 2 Ag at 2.53 to 2.57 Å, and lies 0.3 Å off the site. At a charge of +1, it has 2 Ga at 2.45 to 2.48 Å and 2 Ag at 2.80 to 2.88 Å, where S had 2 Ga at 2.29 Å and 2 Ag at 2.53 to 2.57 Å. At a charge of +3, it has 2 Ag at 2.60 to 2.85 Å and 2 S at 2.74 to 2.77 Å, where S had 2 Ga at 2.29 Å and 2 Ag at 2.53 to 2.57 Å (of which 2 Ga are now 3.53 to 4.52 Å away), and lies 1.4 Å off the site, and one Ga atom has moved 1.3 Å away from the defect's site.", "At a charge of 0 the defect can capture a hole from the valence-band top, which frees 1.31 eV. The atoms then move, by 4.0 amu^½ Å in mass-weighted distance, and give 0.30 eV to phonons, so the emission peaks at 1.01 eV. Of that relaxation, 0.06 eV is the correction for the cell's size, mostly for the ions' polarisation beyond it. The motion and its forces are only those within the cell. By the forces that set off that motion, the phonons' mean energy is 23 meV. That makes the band 0.20 eV wide at half its height in the cold, and 0.30 eV at 300 K. The classical barrier to capture and the Huang–Rhys factor are too sensitive to the small forces that were left on the initial structure to be given. Any error in HSE06's gap passes into these energies. Stiff modes rule the phonons' mean energy, so a Huang–Rhys factor made from it would be a lower bound. In our tests in GaN, this method's emission peaks were 0.15 to 0.9 eV too low.", "Its structures include those of a second search, for the crystal's doping limits, which chooses its own starting structures and charges. That search found the best at a charge of +2. It also ran states on another site of S, which are otherwise left out here. At charges of +1 and −1 they would be more stable, so the stable charges and levels on that site may differ. Each of those new best structures, as PBEsol had it, was also relaxed at the charges beside its own, which gave a new or lower structure at a charge of +3. Such a structure was kept in place of the first search's only if r²SCAN put it over 0.05 eV lower, both with and without the size correction and the band edges' moves.", "A separate search, for the crystal's doping limits, found this defect lower, with a formation energy at the valence-band top of 4.53 eV at a charge of −1, though perhaps on another site. So a stable charge or a level may be missing or wrong here.", "These numbers aren't settled, and are only for information. With the Fermi level at the valence-band top, the formation energy came out at 10.86 eV at a charge of −3.", "No charge more positive than +3 was calculated, though it may reach one, so a level may be missing, and the formation energy too high. Only the nearest neighbours are listed, so longer bonds may be left out.", "Another form of this crystal is 3 meV per atom lower, so this one may be unstable to a distortion that this supercell can't hold."], "on_the_method": {"known_error": "This sort of defect wasn't checked systematically, but donors' levels deeper than 0.1 eV were 0.4 eV from measured ones on average, and anion vacancies' 0.6 eV; formation energies were 0.5 eV off for Schottky and Frenkel pairs, nearly all in halides, and a like calculation of neutral oxygen vacancies was 0.8 eV off."}}, "run_times": {"this_property": ["Our DFT code, r²SCAN single point (16 atoms, 36 k-points): 17 s on 4 vCPUs (AMD EPYC).", "Our DFT code, HSE06 single point with band energies (16 atoms, 36 k-points, bands at 1 k-point): 1.8 min on 16 vCPUs (AMD EPYC).", "Our DFT code, r²SCAN single point with band energies (16 atoms, 64 k-points, bands at 4 k-points): 21 s on 4 vCPUs (AMD EPYC).", "Our DFT code, r²SCAN DFPT Γ-point phonons, permittivity and Born charges with their ground state (16 atoms, 48 k-points, further k-points of its own for the field's response): 1.9 min on 16 vCPUs (AMD EPYC).", "pydefect, finite-size charge corrections, 56 runs: 2 to 3 s each on 4 vCPUs, summing to 1.9 min.", "A calculation may also rest on runs that weren't added for it.", "Its runs, timed or not, include those on the perfect crystal, and any on an element, but not those behind its hull of competing phases."]}}